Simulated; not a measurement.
{"film": "amorphous InGaZnO₄ of low density (4.75 g/cm³)", "defect": "an oxygen vacancy", "method": "Plane-wave PAW DFT in VASP 6.6.1, with the potentials In_d, Ga_d_GW, Zn, O and H, at 450 eV, in a periodic amorphous cell of about 72 metal atoms, made self-consistent at the one k-point (¼, ¼, ¼). Each run begins with a rough one in PBEsol, which in a charged cell gives a BRMIX warning, as it starts from neutral atoms. Every run is a single point at a structure that r²SCAN relaxed in our DFT code, in a cell that a learned potential had quenched. A defect's structure is a minimum from a search about one site. It needn't be the lowest there, nor its charge the stable one. The cell has one defect for about 100 O, and a uniform background cancels any charge. Its O are matched to the perfect film's by the least movement, which also names any vacant site, and a distance from the defect is from the nearest of that site and its H. r²SCAN and LAK are meta-GGAs, and HSE06 is a screened hybrid. A shift is a core electron's binding energy, as XPS sees it, less its element's mean in the perfect cell. An initial-state shift has no hole, and is that of the depth of r²SCAN's 1s level, for the metals too. A shift with the hole comes from the cost in total energy of taking an electron from one atom's O 1s, In 3d, Ga 2p or Zn 2p shell and out of the cell, while the valence electrons relax, without spin, and the atoms and the other core electrons are held. That cost less the 1s level's depth is set against its mean over eight O, or two atoms of that metal, drawn at random from the perfect cell, and the difference is added to the initial-state shift. A defect's cell is aligned with the perfect one on the levels of the half of the atoms that lie furthest from the defect. The atoms described are any hydroxyl's O, the nearest metal to any H on metal and, where electrons are trapped, the nearby metal or pair of metals whose spheres gain most s electrons in r²SCAN. Beside an H, those must also match the metals that hold the electrons in our DFT code. If that leaves no O or no metal, the most changed one is added, which is that within 4 Å whose 1s level the defect moves most, up or down. In, Ga and Zn count as bonded to O within 2.65, 2.35 and 2.5 Å, and to H within 2.45, 2.2 and 2.25, and H to O within 1.3.", "film's_making": "The film is modelled by 8 cubic, periodic and stoichiometric cells of 168 atoms, with no surface and no hydrogen of their own. A learned potential cooled each from a melt, at 10 K/ps from 1,900 to 700 K, in a swollen box that it then released, which left it less dense, with wider voids. r²SCAN relaxed the cells to zero pressure, though a cube keeps a shear stress of about 1 GPa, and aged them: it put a vacancy (neutral, and +2) or a proton at each O, or a hydride beside each metal atom, relaxed, undid that and relaxed again, and kept any form that was over 0.04 eV lower with no O–O or metal–metal bond. A wider search can still find lower ones. A sputtered or ALD film isn't made so, and its structure may differ.", "known_errors": "An initial-state shift can have the wrong sign beside a defect: in our first 450 or so defects, r²SCAN's hole added 0.4 to 1.0 eV at a hydroxyl, and took 0.3 to 1.0 eV from a metal with trapped electrons, 0.2 ± 0.1 from a hydride's metal and 0.1 ± 0.2 from an O beside a vacancy. Beside a charged defect that was alone, with no free carriers, the shifts would be roughly 0.2 eV higher for each positive charge and lower for each negative one, which can be 100% of them, and that isn't added. The few drawn atoms leave the zero of the shifts with a hole unsure by about 0.04 eV, or 8% of a shift of 0.5 eV. In five defects' cells, a cutoff of 600 eV or four k-points moved r²SCAN's shifts by at most 0.01 eV, or 2% of their mean size. Between gases, such shifts were within about 5% of those of PySCF with all electrons, though each metal had only two or three gases. No larger cell was tried, and no second code has repeated a film.", "lab_check": "Against hydroxyls' measured O 1s shifts in eight crystalline hydroxides and oxyhydroxides, r²SCAN's were 14% (0.16 eV) off on average, mostly too small, which passes our bar of 25%. LAK's and HSE06's were 12% off. In amorphous InGaZnO₄, ZnGa₂O₄ and ZnAl₂O₄, seven separations of O 1s from a metal's line, less the same in that metal's own oxide, were 92% (0.23 eV) off in r²SCAN, which misses that bar, though the sources themselves scatter by 0.1 to 0.3 eV. The shifts of metal–metal bonds in GaSe and InSe had the right sign and were 33% too small, but are too few for a test. No shift at a vacancy or a hydride was checked.", "series": "XPS shifts: oxygen vacancies in amorphous InGaZnO₄ of low density (4.75 g/cm³)", "cell": {"name": "cell 1, site 100", "atoms_with_no_defect": "In24 Ga24 Zn24 O96", "side_Å": 13.92, "film's_density_g/cm³": 4.75}, "charge": "+2", "metals_about_the_vacant_site_in_the_perfect_film": "InGaZn2", "atoms_within_4_Å_of_the_defect_or_described_below,_by_their_numbers_in_this_cell,_xyz_in_Å": "the vacant site: 0.00 0.00 0.00; O 164: 0.56 -0.44 -1.66; Zn 53: -1.29 -0.14 -1.46; Ga 26: 0.68 -1.98 -0.20; Zn 67: -0.04 1.75 1.21; O 155: 1.65 1.70 0.24; O 79: -1.26 -2.05 -0.69; O 105: 0.82 0.08 2.48; O 113: 2.46 -1.28 -0.01; O 137: -1.95 1.48 1.46; In 8: 2.55 0.44 -1.22; O 151: 0.53 -2.44 1.60; Zn 58: 2.21 -1.10 1.93; O 93: -2.63 1.10 -1.52; O 156: -2.02 -1.10 2.53; Ga 46: -0.27 -1.40 3.14; Ga 40: 1.09 -1.70 -3.00; In 4: -2.80 -2.19 0.90; O 90: 1.14 -3.11 -1.66; O 144: -0.70 3.85 0.40; Ga 44: -2.67 0.58 2.91", "about_this_form": ["A wider search in r²SCAN has since found a lower form at this site and charge."], "atoms": [{"line": "O 1s of atom 164", "is": "the most changed O within 4 Å", "neighbours_(and_how_many_O_each_metal_has)": "Zn at 1.89 Å (3 O), Ga at 1.92 Å (4 O), Ga at 2.13 Å (5 O), In at 2.22 Å (5 O)", "from_the_defect_Å": 1.81, "in_the_perfect_film": "Ga at 1.84 Å (4 O), Zn at 1.94 Å (4 O), In at 2.14 Å (5 O)", "moved_from_there_Å": 1.01, "initial-state_shift_in_r²SCAN_eV": 0.8, "of_which_the_change_from_the_perfect_film_eV": 0.94, "shift_with_the_hole_eV": {"r²SCAN": 0.83, "LAK": 0.83, "HSE06": 0.86}}, {"line": "Zn 2p of atom 53", "is": "the most changed metal within 4 Å", "neighbours": "O at 1.82, 1.89 and 2.06 Å; nearest metal Ga at 2.97 Å", "from_the_defect_Å": 1.95, "in_the_perfect_film": "O at 1.89, 1.94, 1.95 and 2.21 Å; nearest metal Ga at 2.89 Å", "moved_from_there_Å": 0.2, "initial-state_shift_in_r²SCAN_eV": 1.53, "of_which_the_change_from_the_perfect_film_eV": 1.26, "shift_with_the_hole_eV": {"r²SCAN": 1.29, "LAK": 1.32, "HSE06": 1.38}}], "other_atoms_within_4_Å": {"columns": "the atom (and its neighbours), its distance from the defect in Å, its initial-state shift in r²SCAN, and the change in that from the perfect film, in eV", "rows": ["Ga 26 (5 O) 2.10 0.79 0.45", "Zn 67 (5 O) 2.13 0.01 0.44", "O 155 (InGaZn, was In2GaZn) 2.39 -0.43 -0.18", "O 79 (In2GaZn) 2.50 1.01 0.44", "O 105 (InGaZn2) 2.61 0.03 -0.03", "O 113 (In2GaZn) 2.77 0.17 0.24", "O 137 (InGaZn, was In2GaZn) 2.85 -0.29 -0.19", "In 8 (5 O) 2.86 0.33 0.21", "O 151 (InGa2Zn) 2.97 0.31 0.02", "Zn 58 (4 O) 3.14 0.69 0.10", "O 93 (InGaZn2) 3.23 0.46 0.13", "O 156 (InGa2) 3.41 0.24 -0.14", "Ga 46 (5 O) 3.44 -0.11 0.00", "Ga 40 (4 O) 3.62 0.69 0.82", "In 4 (4 O) 3.66 0.54 0.06", "O 90 (InGa3) 3.70 1.08 0.30", "O 144 (InZn3, was InZn2) 3.93 -0.45 0.31", "Ga 44 (4 O) 4.00 -0.09 -0.15"]}, "initial-state_shifts_in_r²SCAN_of_the_cell's_95_O": {"mean_change_from_the_perfect_film_of_the_11_within_4_Å_eV": 0.17, "greatest_eV": {"here": 1.24, "at_the_same_sites_in_the_perfect_film": 1.22}, "number_over_+0.8_eV": {"here": 4, "at_the_same_sites_in_the_perfect_film": 2}}, "rough_addition_to_the_shifts_beside_the_defect_if_it_were_alone,_with_no_background_or_free_carriers,_as_a_point_charge_in_the_film's_calculated_static_permittivity_eV": 0.62, "mean_seconds_for_one_hole_on_16_vCPUs,_with_the_last_two_starting_from_r²SCAN's_orbitals": {"the start in PBEsol": 316, "r²SCAN": 527, "LAK": 553, "HSE06": 2517}, "run_times": ["r²SCAN ground state, with core levels and field gradients, in VASP, 2 runs (167 to 168 atoms): 685 to 1,144 s each on 16 vCPUs (AMD EPYC, Intel Xeon).", "single points with a core hole in r²SCAN, then LAK, then HSE06, in VASP, 2 runs (167 atoms): 3,463 to 4,365 s each on 16 vCPUs (AMD EPYC, Intel Xeon).", "LAK ground state, with core levels and field gradients, in VASP (167 atoms): 833 s on 16 vCPUs (Intel Xeon).", "HSE06 ground state, with core levels and field gradients, in VASP (167 atoms): 2,885 s on 16 vCPUs (AMD EPYC)."]}